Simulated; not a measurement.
{"formula": "Cu2HgGeTe3S", "space_group": "Cm", "property": "orbital make-up of the electronic states", "method": {"name": "r²SCAN+rVV10, with Löwdin's projections of the states", "program": "our DFT code", "known_error": "In our tests on 61 crystals, our DFT code and VASP agreed within 0.05 eV on a centre and 1 point on a share nine times in ten, but another choice of orbitals often changes a share by 10 to 60% of itself, and typically moves a centre by 0.1 eV, or by 0.3 for an early metal's d and 0.7 for a metal's p."}, "notes": ["Our DFT code projects the states on free atoms' orbitals, made orthogonal by Löwdin's method, and our own script averages over energy, so counts and shares are approximate.", "A shell's centre is the mean energy of the middle 80% of its filled states, over all its element's atoms, and its marks are the means around their 10% and 90% points. Its count includes its share of the bonds, so a formally empty shell has one too.", "Energies are from the Fermi level, and states are counted down to −12 eV, or −17 for Hg 5d, Ge 4s, Ge 4p, Te 5s, Te 5p and S 3p. A shell may have gaps between its marks, so its centre is a mean and needn't be a level. Weight in a distant band can pull a mark far out, and the centre too.", "Densities of states are of both spins, and are converged to about 5%, except beside narrow peaks and in dips. Those at the Fermi level are averaged over about 0.1 eV, so beside a steep edge they take in its tail.", "The rest of the states lies in shells that aren't named, such as most elements' outer s, or in no orbital, as between the atoms. Most metals' empty p shells aren't projected on, so their neighbours' counts and shares take in part of that weight.", "These states are calculated without spin–orbit coupling, which would split Hg 5d and Te 5p.", "The remaining notes are on the crystal's structure and ground state.", "r²SCAN+rVV10 puts Cu's and Ag's filled d levels too high, so such a compound's gap is typically 0.6 to 1.1 eV too narrow, and can close."], "structure": {"cell": {"a": 8.453, "b": 8.495, "c": 7.092, "beta": 125.67}, "sites": [["Cu", "4b", 0, 0.2237, 0], ["Hg", "2a", 0.4859, 0, 0.4676], ["Ge", "2a", 0.0084, 0, 0.462], ["Te", "2a", 0.6251, 0, 0.1884], ["Te", "4b", 0.1319, 0.2347, 0.7537], ["S", "2a", 0.0987, 0, 0.2137]], "relaxed_in": "r²SCAN+rVV10", "starting_structure": "a calculated one from the Open Quantum Materials Database"}, "values": {"filled_shells": {"Cu 3d": {"electrons_per_atom": 9.8, "centre_eV": -2.43, "lower_mark_eV": -3.8, "upper_mark_eV": -1.2}, "Hg 5d": {"electrons_per_atom": 10.0, "centre_eV": -7.46, "lower_mark_eV": -7.7, "upper_mark_eV": -6.6}, "Ge 4s": {"electrons_per_atom": 1.4, "centre_eV": -9.83, "lower_mark_eV": -14.2, "upper_mark_eV": -4.8}, "Ge 4p": {"electrons_per_atom": 2.4, "centre_eV": null, "lower_mark_eV": null, "upper_mark_eV": -1.8}, "Te 5s": {"electrons_per_atom": 1.8, "centre_eV": -11.82, "lower_mark_eV": -12.8, "upper_mark_eV": -6.6}, "Te 5p": {"electrons_per_atom": 4.5, "centre_eV": -3.3, "lower_mark_eV": -6.3, "upper_mark_eV": -0.9}, "S 3p": {"electrons_per_atom": 4.8, "centre_eV": -4.33, "lower_mark_eV": -7.0, "upper_mark_eV": -1.4}}, "states_at_the_fermi_level_per_eV_per_atom": 0.016, "mean_states_per_eV_per_atom_in_ranges_from_the_fermi_level": {"−1.5 to 0 eV": 0.57, "−0.3 to 0 eV": 0.089, "0 to 0.3 eV": 0.009, "0 to 1.5 eV": 0.19}, "shares_at_the_fermi_level_percent": {"Te 5p": 49, "Cu 3d": 27, "S 3p": 11, "Ge 4s": 2, "Te 5s": 1, "Ge 4p": 1, "Hg 5d": 1, "the rest": 7}, "states_at_the_fermi_level_per_eV_per_atom_of_its_element": {"Cu 3d": 0.018, "Hg 5d": 0.001, "Ge 4s": 0.003, "Ge 4p": 0.002, "Te 5s": 0.001, "Te 5p": 0.021, "S 3p": 0.015}}, "ground_state": {"method": "r²SCAN+rVV10", "program": "our DFT code", "energy_above_hull_meV_per_atom": 36, "magnetic_order": "none"}, "notes_on_the_results": {"notes": ["Part of Ge 4p lies far down, among the s bands, which pull its lower mark down to −12.5 eV, and can pull its centre too, which comes out at −5.50 eV, so neither is given as a value.", "Within 1.5 eV of the Fermi level the density of states, per eV and atom and averaged over about 0.1 eV, is highest (0.97) at −1.45 eV. Within 1.5 eV of the Fermi level it is lowest (0.008) at +0.10 eV."]}, "run_times": {"this_property": ["Our DFT code, r²SCAN+rVV10 single point with density of states (8 atoms, 294 k-points, 12×12×12 k-mesh for the density of states): 63 s on 16 vCPUs (AMD EPYC)."]}}